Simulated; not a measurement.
{"formula": "C18H20Ag2N4O6S2", "space_group": "P-1", "property": "orbital make-up of the electronic states", "method": {"name": "r²SCAN+rVV10, with Löwdin's projections of the states", "program": "our DFT code", "known_error": "In our tests on 61 crystals, our DFT code and VASP agreed within 0.05 eV on a centre and 1 point on a share nine times in ten, but another choice of orbitals often changes a share by 10 to 60% of itself, and typically moves a centre by 0.1 eV, or by 0.3 for an early metal's d and 0.7 for a metal's p."}, "notes": ["Our DFT code projects the states on free atoms' orbitals, made orthogonal by Löwdin's method, and our own script averages over energy, so counts and shares are approximate.", "A shell's centre is the mean energy of the middle 80% of its filled states, over all its element's atoms, and its marks are the means around their 10% and 90% points. Its count includes its share of the bonds, so a formally empty shell has one too.", "Energies are from the valence-band top, and states are counted down to −12 eV. A shell may have gaps between its marks, so its centre is a mean and needn't be a level. Weight in a distant band can pull a mark far out, and the centre too.", "The shares of the highest filled and the lowest empty state are means over any states that are degenerate with them. Those within 0.3 eV can differ, since a flatter band nearby can outweigh that state.", "The rest of the states lies in shells that aren't named, such as most elements' outer s, or in no orbital, as between the atoms. Most metals' empty p shells aren't projected on, so their neighbours' counts and shares take in part of that weight.", "The remaining notes are on the crystal's structure and ground state.", "r²SCAN+rVV10 puts Cu's and Ag's filled d levels too high, so such a compound's gap is typically 0.6 to 1.1 eV too narrow, and can close."], "caution": "Some of these results are doubtful; see the notes after them.", "structure": {"cell": {"a": 7.318, "b": 7.599, "c": 9.796, "alpha": 109.76, "beta": 94, "gamma": 93.53}, "sites": [["Ag", "2i", 0.0564, 0.1066, 0.1651], ["C", "2i", 0.0562, 0.9345, 0.4453], ["C", "2i", 0.2182, 0.4858, 0.1552], ["C", "2i", 0.2073, 0.3715, 1.0086], ["C", "2i", 0.2458, 1.0229, 0.4403], ["C", "2i", 0.3278, 0.826, 0.9856], ["C", "2i", 0.3745, 0.4996, 0.2495], ["C", "2i", 0.3523, 0.2682, 0.9514], ["C", "2i", 0.4939, 0.721, 0.9544], ["C", "2i", 0.4858, 0.6074, 0.8092], ["O", "2i", 0.1547, 0.4775, 0.6661], ["O", "2i", 0.3039, 0.9309, 0.1096], ["O", "2i", 0.328, 0.732, 0.6158], ["N", "2i", 0.2099, 0.7947, 0.8657], ["N", "2i", 0.235, 0.1819, 0.3868], ["H", "2i", 0.0188, 0.1086, 0.664], ["H", "2i", 0.0724, 0.8069, 0.4709], ["H", "2i", 0.1029, 0.562, 0.1987], ["H", "2i", 0.0833, 0.3614, 0.9382], ["H", "2i", 0.1935, 0.2938, 0.4658], ["H", "2i", 0.3235, 0.9204, 0.3657], ["H", "2i", 0.3217, 0.0669, 0.549], ["H", "2i", 0.3816, 0.5856, 0.3639], ["H", "2i", 0.3639, 0.2206, 0.3687], ["H", "2i", 0.3444, 0.1783, 0.838], ["S", "2i", 0.282, 0.6446, 0.7208]], "relaxed_in": "r²SCAN+rVV10", "starting_structure": "a measured one from the Crystallography Open Database"}, "values": {"filled_shells": {"Ag 4d": {"electrons_per_atom": 9.8, "centre_eV": -2.04, "lower_mark_eV": -3.6, "upper_mark_eV": -0.7}, "C 2p": {"electrons_per_atom": 2.8, "centre_eV": -5.37, "lower_mark_eV": -9.8, "upper_mark_eV": -2.0}, "O 2p": {"electrons_per_atom": 4.7, "centre_eV": -4.16, "lower_mark_eV": -7.6, "upper_mark_eV": -1.7}, "N 2p": {"electrons_per_atom": 3.9, "centre_eV": -4.56, "lower_mark_eV": -8.8, "upper_mark_eV": -0.8}, "H 1s": {"electrons_per_atom": 0.7, "centre_eV": -5.83, "lower_mark_eV": -9.9, "upper_mark_eV": -2.7}, "S 3p": {"electrons_per_atom": 1.5, "centre_eV": -7.83, "lower_mark_eV": -10.9, "upper_mark_eV": -4.6}}, "shares_within_0.3_eV_of_the_valence_band_top_percent": {"Ag 4d": 46, "N 2p": 29, "O 2p": 9, "C 2p": 4, "H 1s": 3, "the rest": 8}, "shares_within_0.3_eV_of_the_conduction_band_bottom_percent": {"C 2p": 73, "O 2p": 13, "N 2p": 5, "S 3p": 2, "Ag 4d": 1, "the rest": 5}, "shares_of_the_highest_filled_state_percent": {"Ag 4d": 49, "N 2p": 27, "O 2p": 10, "C 2p": 3, "H 1s": 3, "the rest": 8}, "shares_of_the_lowest_empty_state_percent": {"C 2p": 70, "O 2p": 16, "N 2p": 5, "S 3p": 2, "Ag 4d": 1, "the rest": 6}}, "ground_state": {"method": "r²SCAN+rVV10", "program": "our DFT code", "energy_above_hull_meV_per_atom": 240, "magnetic_order": "none"}, "notes_on_the_results": {"notes": ["What a shell has below the lowest energy that is counted, as in the 2s bands of N, O and F, is left out, so its count can be short. That limit may run through a band here, so the marks and centres of S 3p may depend on it.", "The remaining notes are on the crystal's structure and ground state.", "Its volume ends 5% smaller than in the measured structure from which it began. The calculation leaves out thermal and zero-point expansion."]}, "run_times": {"this_property": ["Our DFT code, r²SCAN+rVV10 single point with density of states (52 atoms, 48 k-points, 384-point k-mesh for the density of states): 2.5 min on 16 vCPUs (AMD EPYC)."]}}